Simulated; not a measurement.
{"formula": "Bi2Pt2O7", "space_group": "Fd-3m", "property": "point defect", "of": {"defect": "Pr on Bi's site"}, "method": {"name": "DD-RSH-CAM supercell at one k-point, with the atoms held where r²SCAN left them after a search in PBEsol, and corrected for its size, with the 4f electrons of Pr held in the core, as many as Pr³⁺ has", "program": "VASP 6.6.1, with our DFT code for the band gap and the permittivities, and pydefect 0.10.1 for the correction", "known_error": "This sort of defect wasn't checked systematically, but donors' levels deeper than 0.1 eV were 0.4 eV from measured ones on average, and anion vacancies' 0.2 eV; any level at which the 4f shell of Pr gains or loses an electron is missing, and so is any charge that needs one."}, "notes": ["The 4f electrons of Pr are held in the core, so any band edge, level or trapping that they would bring is left out.", "An electron that might trap itself beside it wasn't sought. Only the nearest neighbours are listed, so longer bonds may be left out.", "The remaining notes are on the crystal's structure and ground state.", "The ground state's two gaps alone don't show whether spin–orbit coupling has inverted the bands.", "With spin–orbit coupling a gap in r²SCAN is usually too narrow, unless the bands are inverted, so it needn't be nearer the real one than the gap without."], "caution": "The crystal's structure or ground state is in some doubt; see the notes after the results.", "values": {"host_band_gap_eV": 2.46, "stable_charges": [0], "transition_levels": []}, "structure": {"origin_choice": 2, "cell": {"a": 10.423}, "sites": [["Bi", "16c", 0, 0, 0], ["Pt", "16d", 0.5, 0.5, 0.5], ["O", "8a", 0.125, 0.125, 0.125], ["O", "48f", 0.4183, 0.125, 0.125]], "relaxed_in": "r²SCAN", "starting_structure": "a calculated one from the Materials Project"}, "ground_state": {"method": "r²SCAN", "program": "our DFT code", "energy_above_hull_meV_per_atom": 11, "magnetic_order": "none"}, "notes_on_the_results": {"notes": ["Charges from +2 to −2 were calculated, in a supercell of 88 atoms whose images lie 10.4 Å apart. There, at one mean-value k-point, away from Γ, VASP relaxed 15 defect structures with PBEsol, and then, with r²SCAN, the best at each charge that the defect held. A relaxation stops, often at its first step in the second functional, once it is predicted to gain under 4 meV more in the first or 8 meV in the second, and that gain is counted. One that runs out of steps may have up to 50 meV left. The size correction (after Kumagai and Oba) uses a static permittivity of 34.", "VASP then ran DD-RSH-CAM on one of the defect's structures and on the perfect cell, with the atoms held. Those are the states that were stable in r²SCAN or might become so, and the hybrid hasn't tested any other charge. The valence-band top is the perfect cell's highest level, moved by r²SCAN's step from its k-point to the true top, and the gap of 2.5 eV is DD-RSH-CAM's by our DFT code. These values leave out spin–orbit coupling, which narrows the ground state's gap by 0.25 eV. DD-RSH-CAM's share of exact exchange falls from 100% at short range to 12% at long range, which is the inverse of the crystal's electronic permittivity, and is half way between at 0.3 Å. Where a band edge is made of d levels whose shell isn't full, DD-RSH-CAM's gap can be far too wide: by 1 to 3 eV in the monoxides from MnO to NiO (Liu et al., 2020, J. Phys.: Condens. Matter 32, 015502). In our tests it is 0.7 eV too wide in TiO₂, whose shell is empty, and in LiCoO₂, whose cobalt has no moment, it is 6.5 eV where HSE06 gives 4.2.", "The defect is neutral at every Fermi level, with no level found in the gap. No positive state was found to be stable in the gap. No negative state was found to be stable in the gap.", "Counting from the valence-band top, the study from r²SCAN's energies, in HSE06's gap of 2.1 eV, has no level in the gap.", "At a charge of 0, it has 8 O at 2.28 to 2.53 Å, where Bi had 8 O at 2.26 to 2.54 Å.", "The remaining notes are on the crystal's structure and ground state.", "In our tests on compounds of Rh, Ir, Pd, Pt or Au with oxygen or a halogen, so narrow a gap in r²SCAN was typically 45 to 65% narrower than HSE06's, which may itself be too wide."]}, "run_times": {"this_property": ["Our DFT code, r²SCAN DFPT permittivity and Born charges with their ground state (22 atoms, 5×5×5 k-mesh, further k-points of its own for the field's response): 17 s on 16 vCPUs (AMD EPYC).", "Our DFT code, RPA@r²SCAN dielectric matrix at one q-point with its ground state (22 atoms, 4 k-points, 1,181 empty bands, 150 eV screening cutoff): 1.7 min on 16 vCPUs (Intel Xeon).", "Our DFT code, DD-RSH-CAM single point (22 atoms, 4×4×4 k-mesh): 48 s on 16 vCPUs (Intel Xeon).", "Our DFT code, HSE06 single point (22 atoms, 4×4×4 k-mesh): 23 s on 16 vCPUs (AMD EPYC).", "Our DFT code, r²SCAN single point with band energies (22 atoms, 4×4×4 k-mesh, bands at 4 k-points): 14 s on 4 vCPUs (Intel Xeon).", "Our DFT code, r²SCAN DFPT Γ-point phonons, permittivity and Born charges with their ground state (22 atoms, 5×5×5 k-mesh, further k-points of its own for the field's response): 86 s on 16 vCPUs (AMD EPYC).", "Our DFT code, r²SCAN DFPT Γ-point phonons with their ground state (22 atoms, 7×7×7 k-mesh): 2.9 min on 16 vCPUs (AMD EPYC).", "pydefect, finite-size charge corrections, 12 runs: 2 to 3 s each on 4 vCPUs (AMD EPYC), summing to 30 s.", "Its runs, timed or not, include those on the perfect crystal, and the semilocal search for the defect's structures."]}}